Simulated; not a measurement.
{"formula": "La6Si2SbTe3", "space_group": "C2/m", "property": "Mössbauer parameters", "of": {"nucleus": "121Sb"}, "method": {"name": "r²SCAN+rVV10", "program": "dft", "known_error": "In our tests its isomer shifts missed 16 measured ones by 0.5 mm/s on average, and its quadrupole couplings missed 83 measured ones of various elements, three of them Sb's, by 10% in the median."}, "notes": ["The parameters are for atoms at rest. Velocities are for the γ ray of 37.13 keV. The coupling is eQVzz, for the ground level's tabulated quadrupole moment Q of −543 mb (Stone, IAEA, INDC(NDS)-0833, 2021).", "The isomer shift is against InSb, from the density at the nucleus by a straight line that is fitted to the measured shifts of 16 sites. In our tests that line put InSb itself at +0.47 mm/s, and not at zero. How well it ranks similar crystals hasn't been tested.", "Spin–orbit coupling is left out, which can move the gradients at and beside Sb and Te. In our tests it moved some heavy elements' by next to nothing, and Bi's in Bi₂Se₃ by over half."], "values": {"sites": {"Sb": {"isomer_shift_mm_per_s": 1.13, "quadrupole_coupling_mm_per_s": -0.98, "Vzz_1e21_V_per_m2": 2.23, "asymmetry": 0.23, "Vzz_axis": "at 58° to its shortest bond (to La)"}}}, "structure": {"cell": {"a": 19.836, "b": 4.507, "c": 9.149, "beta": 103.95}, "sites": [["La", "4i", 0.1671, 0, 0.1047], ["La", "4i", 0.1729, 0, 0.5692], ["La", "4i", 0.4909, 0, 0.7496], ["Si", "4i", 0.3329, 0, 0.6661], ["Sb", "2a", 0, 0, 0], ["Te", "2c", 0, 0, 0.5], ["Te", "4i", 0.3364, 0, 0.1665]], "relaxed_in": "r²SCAN+rVV10", "starting_structure": "a calculated one from the Alexandria database"}, "ground_state": {"method": "r²SCAN+rVV10", "program": "dft", "energy_above_hull_meV_per_atom": 9, "magnetic_order": "none"}, "notes_on_the_results": {"notes": ["By Löwdin's projections, Sb's valence shell holds 1.52 s and 3.90 p electrons, of which the p orbital along the axis of Vzz holds 1.31 electrons, and the two across it 1.29 each on average. These counts move charge from anions to cations, so they compare only between sites with like neighbours, and to about 0.03 electron. In our tests an imbalance of under 0.2 electron followed the gradient poorly. In a few test crystals an s electron was worth about −19 mm/s of shift, and a p electron +1."]}, "run_times": {"this_property": ["r²SCAN+rVV10 single point with electric field gradients, 2 runs (12 atoms): 18 s (240 k-points) and 28 s (525 k-points) on 16 vCPUs (AMD EPYC).", "r²SCAN+rVV10 single point (12 atoms, 240 k-points): 25 s on 16 vCPUs (AMD EPYC).", "Together these used 19 vCPU-minutes."]}}